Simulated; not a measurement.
{"film": "amorphous In₂O₃", "guest": "Ag", "method": "Plane-wave PAW DFT in our DFT code, at Γ, in fixed periodic cells with one added atom of the guest. Many starts were proposed by a learned potential, and r²SCAN found every structure here, with a cutoff of 330 eV, coarse grids and a held total spin. Energies are single points at those structures, with a free spin and the program's search for lower electronic states, in r²SCAN, r²SCAN+rVV10 and PBEsol at 570 eV, and in HSE06 and DD-PBE0 at 510 eV. (The cutoffs are smooth, and the program's warnings quote their upper ends, 10% higher.) Another method may prefer another site, spin or path than r²SCAN's. DD-PBE0 is PBE0 with 1/ε∞ of exact exchange, here 0.23. A full shell with a wide gap was tested for a magnetic state only in r²SCAN. There is no spin–orbit coupling, and no thermal or zero-point term. A cell's highest filled and lowest empty Kohn–Sham levels are given where they lie at the guest, shifted for its images, which can put them outside the gap.", "cells": "The film is modelled by 6 periodic cells, with no surface, which were chosen from 8 for a low energy and a wide gap. First the learned potential PET-MAD-S 1.6 quenched them from the melt at a median rate of about 60 K/ps, with springs to keep hot anions from pairing. r²SCAN, in an earlier build of our DFT code, then aged each by keeping whichever of over 100 local disturbances lowered it, and r²SCAN+rVV10 relaxed it to zero stress. This record uses 2 of them.", "check_against_measurements": "We found no measured energy of solution or charge level to check these against. Ten ions' bonds in silica, two silicate glasses and As₂Se₃ were a mean of 3.7% from those in X-ray absorption, and mostly too long, which missed our mark of 3%. The measured ions have compensating charges nearby, which these lack, and six are in a glass of another composition.", "known_errors": "Cells scatter by a median 0.14 eV, and in 10 trials another seed's first search moved the stablest energy by a mean of 0.15 eV (each about 6% of a typical one), and at worst by 0.65 eV. In cells four times as large, 9 energies at charge +1 moved by a mean of 0.02 eV (about 1%), 16 at +2 by 0.10 eV (2%), and 10 at higher charges by 0.25 eV (5%), and at worst by 0.53 eV. About a tenth of charged sites have a potential that is centred away from the guest, and can be further off. VASP's r²SCAN, at the same structures, differed from 21 energies of solution by a mean of 0.04 eV (1.5%). A search twice as hard found a site over 0.1 eV lower for 16 of 81 charges, and ended that much higher for 3. Real films have rarer and deeper sites, and other defects, than a few small cells do, and their density may differ.", "film_alone": {"atoms_in_a_cell": {"In": 42, "O": 63}, "density_g_per_cm3": 7.13, "r²SCAN_permittivity_at_Γ_as_a_median_of_three_cells": {"static": 15.25, "optical": 4.4}, "gap_at_Γ_eV": {"r²SCAN": 1.14, "r²SCAN+rVV10": 1.1, "PBEsol": 0.56, "HSE06": 2.1, "DD-PBE0": 2.64}}, "definitions": "An energy of solution is that of moving one atom from its own crystal (fcc Ag, relaxed in each semilocal method on a dense mesh), or from the vacuum, to the lowest site found in a cell. Any electrons go to or from the middle of that method's gap. A real contact sets another Fermi level, and each eV higher adds the charge × 1 eV, so a negative energy needn't mean that the metal dissolves. A charge is the whole cell's, and needn't be the guest's oxidation state. Its images are corrected by Kumagai and Oba's scheme. Charges from −1 to +2 were tried. A learned potential relaxed over 100 starts in a cell, in its voids and its bonds, and at each charge r²SCAN relaxed the lowest few and some others. In cell 1 r²SCAN also started from low sites found there for Cu, Mg and Zn. The guest replaces no atom, so a slow reaction with the film could end lower. A charge has values only if r²SCAN leaves no loose electron, hole or spin in the film in at least half of the cells, though the film's own bonds may take up or give a pair of electrons. A level under 0 or over the gap lies in a band. Two of the film's atoms count as bonded up to 0.33 Å over their covalent radii's sum, unless both are Si, Ge, B or P and they share two or more N, O or C neighbours. A bond is listed as broken or made only if their distance also changes by over 0.5 Å, and a metal's contacts with metals, Si or Ge aren't listed.", "stablest_charge_at_mid-gap": {"r²SCAN": "+1", "r²SCAN+rVV10": "+1", "PBEsol": "+2", "HSE06": "+2", "DD-PBE0": "+2"}, "its_mean_energy_of_solution_eV": {"from_its_crystal": {"r²SCAN": 0.36, "r²SCAN+rVV10": 0.17, "PBEsol": 0.18}, "from_the_free_atom": {"r²SCAN": -2.51, "r²SCAN+rVV10": -3.01, "PBEsol": -2.91, "HSE06": -2.12, "DD-PBE0": -2.15}}, "references'_moments_μB": {"the_free_atom": 1.0}, "mean_charge_levels_over_the_valence_edge_eV": {"r²SCAN": {"+2/+1": 0.46}, "r²SCAN+rVV10": {"+2/+1": 0.44}, "PBEsol": {"+2/+1": 0.34}, "HSE06": {"+2/+1": 1.1}, "DD-PBE0": {"+2/+1": 1.37}}, "methods_agree_on": {"the_stablest_charge": false, "the_sign_from_its_crystal": true, "the_sign_from_the_free_atom": true}, "by_charge": {"+1": {"mean_from_its_crystal_eV": {"r²SCAN": 0.36, "r²SCAN+rVV10": 0.17, "PBEsol": 0.24}, "mean_from_the_free_atom_eV": {"r²SCAN": -2.51, "r²SCAN+rVV10": -3.01, "PBEsol": -2.85, "HSE06": -2.07, "DD-PBE0": -2.11}, "r²SCAN_lowest_sites": {"cell 1": {"from_its_crystal_eV": 0.5, "charge_correction_in_that_eV": 0.08, "film's_bonds_changed": {"broken": {"In–O": 1}}, "neighbours_Å": "O 2.27, O 2.32, O 2.35, In 2.69, In 2.75, In 2.82", "guest's_Bader_charge_e": 0.56, "cell's_moment_μB": 0, "atoms_within_3.6_Å_of_the_guest_xyz": "O -2.17 -0.55 0.38; O 1.38 1.20 1.43; O 1.64 -1.67 0.11; In -0.77 0.80 -2.44; O 0.60 2.18 -1.53; In -0.02 -2.60 0.90; O -1.35 2.20 0.97; O 0.86 -0.51 -2.59; In -0.90 0.61 2.60; O 0.20 -1.20 2.55; In 2.27 2.10 -0.21; In 2.63 -1.27 -1.72; O -1.79 -1.08 -2.73; O -2.36 1.93 -1.73; In -3.23 1.37 0.26"}, "cell 2": {"from_its_crystal_eV": 0.23, "charge_correction_in_that_eV": 0.08, "film's_bonds_changed": "none", "neighbours_Å": "O 2.21, O 2.22, O 2.30, O 2.38, In 2.81", "guest's_Bader_charge_e": 0.56, "cell's_moment_μB": 0, "highest_filled_level": {"over_the_film's_valence_edge_eV": 0.22, "share_on_the_guest": 0.36}, "atoms_within_3.6_Å_of_the_guest_xyz": "O -1.38 0.96 1.43; O 0.22 -1.24 -1.82; O 2.03 0.88 0.63; O 0.24 -2.05 1.19; O -0.32 1.99 -1.90; In -1.78 -1.13 1.85; In 1.44 2.37 -0.74; In -2.05 1.96 -0.47; O -2.41 -1.76 -0.17; In 1.22 -2.87 -0.68; In -1.88 -1.42 -2.23; In 0.50 0.44 -3.18; O 2.38 1.10 -2.17; O -2.98 0.32 -1.68; In 2.07 -1.64 2.24; O 2.84 -1.99 0.27; In 3.41 -0.30 -0.83"}}}, "+2": {"mean_from_its_crystal_eV": {"r²SCAN": 0.48, "r²SCAN+rVV10": 0.28, "PBEsol": 0.18}, "mean_from_the_free_atom_eV": {"r²SCAN": -2.4, "r²SCAN+rVV10": -2.89, "PBEsol": -2.91, "HSE06": -2.12, "DD-PBE0": -2.15}, "r²SCAN_lowest_sites": {"cell 1": {"from_its_crystal_eV": 1.08, "charge_correction_in_that_eV": 0.37, "film's_bonds_changed": {"broken": {"In–O": 4}}, "neighbours_Å": "O 2.16, O 2.25, O 2.30, O 2.30, O 2.69, In 2.72, In 2.93", "guest's_Bader_charge_e": 0.81, "cell's_moment_μB": 1.0, "guest's_Hirshfeld_moment_μB": 0.31, "lowest_empty_level": {"over_the_film's_valence_edge_eV": 0.23, "share_on_the_guest": 0.32}, "atoms_within_3.6_Å_of_the_guest_xyz": "O 1.59 0.93 1.14; O 1.43 -1.71 -0.28; O -1.31 1.79 0.59; O -2.14 -0.83 -0.13; O -0.32 -1.59 2.14; In -1.03 0.32 2.50; O 0.53 1.96 -1.86; In -0.16 -2.85 0.42; In -0.82 0.56 -2.76; In 2.23 1.98 -0.57; O 0.78 -0.70 -3.05; In -3.27 1.10 -0.10; In 2.52 -1.40 -2.14"}, "cell 2": {"from_its_crystal_eV": -0.13, "charge_correction_in_that_eV": 0.18, "film's_bonds_changed": {"broken": {"In–O": 9}, "made": {"In–O": 8}}, "neighbours_Å": "O 2.12, O 2.16, O 2.18, O 2.20, O 2.50, In 3.08", "guest's_Bader_charge_e": 0.91, "cell's_moment_μB": 1.0, "guest's_Hirshfeld_moment_μB": 0.4, "highest_filled_level": {"over_the_film's_valence_edge_eV": 0.2, "share_on_the_guest": 0.33}, "atoms_within_3.6_Å_of_the_guest_xyz": "O -1.78 -0.30 -1.11; O -1.25 -1.06 1.41; O 1.51 0.98 1.24; O 0.96 0.11 -1.98; O 1.41 -1.96 0.63; O -1.87 2.02 1.33; In -0.26 3.04 0.40; In -0.12 -1.54 -2.69; O -1.40 2.55 -1.49; In -2.53 -2.07 -0.25; In -1.81 0.42 2.75; In 0.27 1.95 -2.67; In -0.10 -2.73 1.93; O 1.30 2.93 -0.99; In -3.02 1.41 -0.46; In 2.59 -0.81 2.00; O -0.89 -3.08 -1.54"}}}}, "charges_with_no_value": {"−1": "In r²SCAN an electron lies in the film, away from the guest, in most or all of the cells.", "0": "In r²SCAN an electron lies in the film, away from the guest, in most or all of the cells."}, "run_times": ["the guest's starting places, by geometry alone, 2 runs: 4 to 5 s each on 4 vCPUs (AMD EPYC 9755).", "relaxations with a learned potential, and not DFT, 16 runs (106 atoms): 3 to 15 s each on one shared H100.", "relaxations at each charge, in r²SCAN at the searches' cutoff, in our DFT code, 2 runs (106 atoms): 44 to 71 s each on one H100.", "relaxations at each charge, in r²SCAN at the searches' cutoff, in our DFT code, 3 runs (106 atoms): 35 to 282 s each on 4 vCPUs (AMD EPYC, AMD EPYC 9755).", "single points in r²SCAN, then r²SCAN+rVV10, then PBEsol, with the search for lower states, in our DFT code, 6 runs (105 to 106 atoms): 98 to 277 s each on 8 vCPUs (AMD EPYC, AMD EPYC 9755).", "single points in HSE06, then DD-PBE0, with the search for lower states, in our DFT code, 2 runs (105 atoms): 24 to 28 s each on one H200.", "relaxations of the film with the guest taken out, in r²SCAN at the searches' cutoff, in our DFT code, 2 runs (105 atoms): 111 to 135 s each on 4 vCPUs (AMD EPYC 9755).", "single points in HSE06, then DD-PBE0, with the search for lower states, in our DFT code, 4 runs (106 atoms): 29 to 44 s each on one H100.", "single points in r²SCAN, with the search for lower states, in our DFT code (105 atoms): 64 s on 8 vCPUs (AMD EPYC 9755).", "the free atom in r²SCAN, in our DFT code (1 atoms): 19 s on 8 vCPUs (AMD EPYC).", "the free atom in r²SCAN+rVV10, in our DFT code (1 atoms): 20 s on 8 vCPUs (AMD EPYC).", "the free atom in PBEsol, in our DFT code (1 atoms): 10 s on 8 vCPUs (AMD EPYC).", "the free atom in HSE06, in our DFT code (1 atoms): 25 s on 8 vCPUs (AMD EPYC).", "the free atom in DD-PBE0, in our DFT code (1 atoms): 23 s on 8 vCPUs (AMD EPYC).", "the guest's own crystal, relaxed in r²SCAN, in our DFT code (1 atoms): 9 s on 8 vCPUs (AMD EPYC).", "the guest's own crystal, relaxed in r²SCAN+rVV10, in our DFT code (1 atoms): 10 s on 8 vCPUs (AMD EPYC).", "the guest's own crystal, relaxed in PBEsol, in our DFT code (1 atoms): 7 s on 8 vCPUs (AMD EPYC)."]}